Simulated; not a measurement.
{"formula": "InAlS2", "space_group": "C2/c", "property": "dielectric response", "method": {"name": "r²SCAN perturbation theory for the field, and r²SCAN+rVV10 finite displacements for the vibrations, at 0 K", "program": "dft", "known_error": "In our tests against measurements, in r²SCAN, electronic permittivities of main-group and closed-shell compounds were typically 4% too high (65 crystals)."}, "notes": ["In our tests on crystals that have gaps under 1.5 eV and no Pb or Bi, the electronic permittivity was up to 40% off.", "The indices and the reflectance, at normal incidence, hold well below the gap and above the vibrations, and the polarisability is by Clausius and Mossotti's relation. A single permittivity is a mean over directions, and the single index and the reflectance follow from the mean electronic permittivity. The principal indices are listed lowest first, and the birefringence is their spread.", "Tensors have x along a and y in the plane of a and b, and a Born tensor is that of the atom at its site's listed position, with a row for each direction of the field.", "The listed frequencies are harmonic, at Γ and transverse, with each degenerate set given once. Stability away from Γ wasn't calculated."], "caution": "Some of these results are doubtful; see the notes after them.", "structure": {"cell": {"a": 9.876, "b": 8.133, "c": 5.87, "beta": 126.24}, "sites": [["In", "4e", 0, 0.0687, 0.25], ["Al", "4e", 0, 0.5109, 0.25], ["S", "8f", 0.1513, 0.3492, 0.64]], "relaxed_in": "r²SCAN+rVV10", "starting_structure": "a calculated one from the Alexandria database"}, "values": {"static_permittivity": null, "electronic_permittivity": 8.96, "ionic_permittivity": null, "refractive_index": 2.99, "principal_refractive_indices": [2.521, 2.591, 3.716], "birefringence": 1.195, "reflectance_below_the_gap": 0.249, "electronic_polarisability_Å3_per_formula_unit": 16.5, "static_permittivity_tensor": null, "electronic_permittivity_tensor": [[9.09, 0, -3.59], [0, 6.71, 0], [-3.59, 0, 11.1]], "born_charges_e": [{"site": "In", "mean": 2.45, "tensor": [[2.31, 0, -0.14], [0, 2.56, 0], [0.18, 0, 2.48]]}, {"site": "Al", "mean": 2.37, "tensor": [[2.81, 0, -0.47], [0, 2.05, 0], [-1.35, 0, 2.25]]}, {"site": "S", "mean": -2.41, "tensor": [[-2.56, 0.72, 0.31], [0.34, -2.3, -0.21], [0.58, -0.79, -2.37]]}], "infrared_active_frequencies_cm-1": [17, 75, 98, 185, 189, 307, 399, 443, 445], "permittivity_that_each_adds": null, "other_optical_frequencies_cm-1": [34, 77, 102, 125, 158, 163, 176, 287, 363, 365, 373, 509], "highest_polar_longitudinal_frequency_cm-1": 481}, "ground_state": {"method": "r²SCAN+rVV10", "program": "dft", "energy_above_hull_meV_per_atom": 62, "magnetic_order": "none"}, "notes_on_the_results": {"notes": ["The least direct gap is only 0.91 eV in r²SCAN+rVV10, whose gaps are usually too narrow, so the electronic permittivity and the figures that grow with it may be too large. In our tests r²SCAN's ε∞ was 7% above measurement in GaAs, but 29% in Cu₂O, whose band edge has d states.", "The static permittivity is too unsure to count as a result. A polar vibration, at 17 cm⁻¹, is too near zero to tell whether the crystal would distort, since for such a vibration a real frequency under 20 cm⁻¹ can't be told from an imaginary one. As calculated, the static permittivity would be 15.9 along b, and from 16.9 to 244 in the plane of a and c, with a mean of 92.3. The polar vibrations' mean frequency, weighted by what each adds and taken over inverse squares, is only roughly 17 cm⁻¹.", "The lowest optical vibration's kinetic energy is 44% In, 39% S and 17% Al, and the highest one's 74% Al and 26% S.", "The structure's symmetry forbids piezoelectricity.", "The remaining notes are on the crystal's structure and ground state.", "The crystal's relaxation began in space group P-1 with 8 atoms in the primitive cell, and ended within 0.03 Å of the higher symmetry of space group C2/c.", "The crystal lies 62 meV per atom above another structure of this formula, one from OQMD in space group I4/mcm.", "At its size, the gap in r²SCAN+rVV10 is typically 20 to 40% too narrow, by our tests, and can be under half the real one."]}, "run_times": {"this_property": ["r²SCAN+rVV10 finite-difference Γ-point phonons with their ground state, 2 runs (8 atoms): 94 s (150 k-points) and 5.1 min (576 k-points) on 16 vCPUs (Intel Xeon).", "r²SCAN DFPT permittivity and Born charges with their ground state (8 atoms, 150 k-points, 250-point k-mesh for the density and further k-points of its own for the field's response): 88 s on 16 vCPUs (Intel Xeon).", "Together these used 2.2 vCPU-hours."]}}